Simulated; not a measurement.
{"material": "amorphous Si₀.₆Al₀.₄O₁.₈ on monolayer MoS₂", "family": "amorphous insulators on monolayer channels", "design": {"channel": "MoS2", "host": "Si", "guest": "Al", "share": 0.4, "nitrogen": 0}, "what": "one periodic stack of amorphous Si₀.₆Al₀.₄O₁.₈ and monolayer MoS₂, with two interfaces", "formula": "Al18Mo12H8O85S24Si27", "method": "A stack is periodic, with one perfect trigonal prismatic sheet of 12 formula units between the two faces of a film of the insulator. The film was melted and quenched alone by the learned potential PET-MAD, with every mass set to 25 u, and four hydrogens on each face, which extra anions balance (two H₂O in an oxide). Restraints kept it within 21 Å, the anions apart, and each hydrogen on an anion near its face. That potential, with D3's dispersion, laid the sheet on the film and set the stack's height. Then r²SCAN+rVV10 relaxed its atoms for up to about eight steps at Γ, and r²SCAN at one other k-point lined up the sheet and the film's middle by the potentials at their atoms. The insulator's edges are medians over 6 cells of the glass alone, which PET-MAD quenched and r²SCAN relaxed. They are from PBE0 with 1/ε∞ of exact exchange, in one snapshot of PET-MAD's zero-point and 300 K vibrations. The sheet is cut from the 2H crystal, as r²SCAN+rVV10 relaxes that. Its edges are the free sheet's in HSE06, each moved as spin–orbit coupling moves r²SCAN's. The code is our DFT code, but for the crystal, the spin–orbit shifts and the glass's ε∞, which are VASP's.", "check_against_measurements": {"summary": "This method failed its check, against 20 barriers for holes by photoemission on MoS₂ and WS₂ of one or more layers. A change of insulator was 1.31 eV off (root mean square), where 0.5 was allowed and predicting no change gives 1.28. The values were 1.0 eV off, and the worst, one each of TiO₂ and ZnO, 2.5 eV. Three changes of channel on silica were 0.95 eV off, against 0.57. Six conduction edges by internal photoemission were from 0.4 eV too low to 1.4 eV too high. These figures are from before hydrogen was tethered to the anions in the melt. The channel's gap, which the barrier for electrons subtracts, is unchecked, as are the density, the permittivity and the bonds.", "properties": {}}, "caveats": ["The barriers rest on the dipoles of the film's faces, which the potential and the assumed amount of hydrogen set, and the standard errors leave that out. The potential feels no long-range field, and nothing keeps a film unpolarised. So a stack's barriers are for the film's middle, between faces whose own can differ by 2 eV. An insulator that is grown on a sheet may meet it quite differently, and its screening of the sheet's gap isn't included.", "A stack has a gap if r²SCAN gives it over 0.3 eV at its one k-point. The others are averaged in, and the mean is unsound if they are the majority.", "By our own rule, a cell is partly crystallised if its cations' strongest Bragg peak is over half a perfect crystal's. Glassy ones have 0.15 to 0.4 of it, and some lie between.", "The hybrid's gaps of these glasses can miss those of real films by about 2 eV either way. Silica's is 9.9 eV against a measured 8.9 (Afanas'ev and Stesmans, 2000).", "The quick quench leaves defects in some films, such as molecules of water, or silicon with under four anions."], "against_photoemission": "This very pair wasn't compared. In the check's SiO₂ on monolayer MoS₂, the insulator's conduction edge over the channel's valence edge is 1.41 eV above one group's measured value. In the check's SiO₂ on multilayer MoS₂, the insulator's conduction edge over the channel's valence edge is 0.97 eV above one group's measured value. This design may miss by another amount.", "this_stack": {"electron_barrier_ev": 1.809, "hole_barrier_ev": 4.809, "r2scan_gap_at_one_k_point_ev": 2.093}, "mean_of_all_stacks": {"electron_barrier_ev": 2.499, "hole_barrier_ev": 4.121, "percent_with_a_gap": 100.0}, "partly_crystallised": false, "strongest_bragg_peak_of_the_cations": 0.243, "closest_pair_across_without_hydrogen": {"atoms": "S–Al", "angstrom": 2.44}, "hydrogens_on_no_anion": 0, "oxygens_with_two_or_more_hydrogens": 1, "silicons_with_under_four_anions": 0, "quench_ps": 13.8, "structure_from_learned_potential": {"lattice_angstrom": [[11.0, 0.0, 0.0], [-5.5, 9.526, 0.0], [0.0, 0.0, 27.807]], "sites_fractional": [["Mo", 0.1371, 0.6326, 0.0485], ["S", 0.8058, 0.3013, 0.9929], ["S", 0.8029, 0.3002, 0.1044], ["Mo", 0.3028, 0.9661, 0.0475], ["S", 0.9712, 0.6336, 0.9925], ["S", 0.9708, 0.634, 0.1043], ["Mo", 0.1369, 0.133, 0.0483], ["S", 0.8069, 0.8023, 0.9917], ["S", 0.8039, 0.7998, 0.1036], ["Mo", 0.3018, 0.4642, 0.0475], ["S", 0.971, 0.1339, 0.9926], ["S", 0.97, 0.1327, 0.1044], ["Mo", 0.471, 0.8018, 0.0474], ["S", 0.1357, 0.4657, 0.9922], ["S", 0.1388, 0.4671, 0.1042], ["Mo", 0.4707, 0.3013, 0.0476], ["S", 0.1368, 0.9672, 0.992], ["S", 0.1375, 0.9667, 0.1039], ["Mo", 0.6399, 0.6345, 0.0468], ["S", 0.3023, 0.298, 0.992], ["S", 0.3046, 0.3006, 0.1037], ["Mo", 0.8047, 0.9668, 0.048], ["S", 0.4689, 0.6324, 0.9922], ["S", 0.4716, 0.6339, 0.1024], ["Mo", 0.6381, 0.1338, 0.0479], ["S", 0.3021, 0.7988, 0.9923], ["S", 0.305, 0.8009, 0.1038], ["Mo", 0.8041, 0.4672, 0.0484], ["S", 0.4709, 0.1347, 0.992], ["S", 0.4693, 0.1325, 0.1025], ["Mo", 0.9711, 0.8006, 0.0481], ["S", 0.6383, 0.4666, 0.9914], ["S", 0.6375, 0.4697, 0.1033], ["Mo", 0.9708, 0.2999, 0.0488], ["S", 0.639, 0.9678, 0.992], ["S", 0.6375, 0.9669, 0.1037], ["Si", 0.5382, 0.412, 0.7064], ["O", 0.1595, 0.2227, 0.7086], ["O", 0.8732, 0.0664, 0.5132], ["Al", 0.8078, 0.6261, 0.5545], ["O", 0.672, 0.7487, 0.6625], ["Si", 0.2582, 0.2076, 0.751], ["O", 0.1059, 0.5184, 0.5199], ["O", 0.9944, 0.4259, 0.2009], ["Si", 0.0783, 0.6337, 0.7731], ["O", 0.3454, 0.6777, 0.8861], ["Si", 0.761, 0.8022, 0.6142], ["O", 0.2572, 0.4798, 0.4229], ["O", 0.6661, 0.6803, 0.5726], ["Al", 0.4439, 0.2723, 0.6078], ["Si", 0.6286, 0.0806, 0.7644], ["O", 0.5501, 0.1137, 0.8122], ["O", 0.4083, 0.0984, 0.3527], ["O", 0.066, 0.6168, 0.2687], ["O", 0.4902, 0.9713, 0.7352], ["Si", 0.6267, 0.2619, 0.8462], ["O", 0.7118, 0.2337, 0.7379], ["Si", 0.4496, 0.4202, 0.5066], ["O", 0.3272, 0.7267, 0.4656], ["Si", 0.524, 0.9586, 0.5568], ["O", 0.4974, 0.6629, 0.3579], ["Si", 0.1161, 0.686, 0.3216], ["Si", 0.3587, 0.8243, 0.716], ["Al", 0.3141, 0.5529, 0.356], ["Al", 0.0773, 0.9152, 0.8024], ["O", 0.7432, 0.3853, 0.8134], ["Al", 0.4933, 0.6589, 0.5621], ["Al", 0.242, 0.5531, 0.4812], ["O", 0.5371, 0.4886, 0.8024], ["O", 0.624, 0.751, 0.8901], ["Si", 0.0562, 0.0511, 0.7015], ["O", 0.9252, 0.3451, 0.2922], ["Al", 0.7099, 0.0168, 0.3924], ["Al", 0.3616, 0.3504, 0.2717], ["O", 0.9669, 0.6237, 0.3522], ["O", 0.9359, 0.299, 0.5775], ["O", 0.5383, 0.4162, 0.2652], ["O", 0.2796, 0.3965, 0.3219], ["O", 0.3658, 0.8323, 0.8131], ["Si", 0.9455, 0.413, 0.5375], ["O", 0.8717, 0.3047, 0.4903], ["Si", 0.3055, 0.6727, 0.8295], ["O", 0.393, 0.5358, 0.5162], ["O", 0.7742, 0.0537, 0.2541], ["O", 0.4402, 0.7454, 0.6959], ["Si", 0.2512, 0.0224, 0.3298], ["Al", 0.8418, 0.1658, 0.3022], ["O", 0.8704, 0.1316, 0.4214], ["Al", 0.9414, 0.9405, 0.4994], ["Al", 0.9666, 0.0145, 0.383], ["Al", 0.5919, 0.2048, 0.3376], ["Al", 0.4122, 0.3609, 0.8429], ["O", 0.7344, 0.6425, 0.3508], ["O", 0.295, 0.8875, 0.6772], ["O", 0.9687, 0.1301, 0.3313], ["O", 0.4243, 0.3311, 0.5541], ["O", 0.6222, 0.5067, 0.4992], ["O", 0.5831, 0.2971, 0.1891], ["O", 0.461, 0.9844, 0.5073], ["O", 0.4407, 0.9615, 0.8977], ["O", 0.579, 0.9271, 0.4338], ["Al", 0.8094, 0.9258, 0.7731], ["Si", 0.6318, 0.3508, 0.245], ["O", 0.9692, 0.9544, 0.4404], ["O", 0.1373, 0.5839, 0.8192], ["Si", 0.314, 0.9352, 0.6231], ["O", 0.8458, 0.7392, 0.503], ["Si", 0.9444, 0.4596, 0.2525], ["O", 0.6995, 0.3818, 0.3585], ["O", 0.7605, 0.8927, 0.3708], ["Al", 0.8355, 0.115, 0.5724], ["Si", 0.2193, 0.318, 0.437], ["Si", 0.5024, 0.6594, 0.671], ["O", 0.5997, 0.2138, 0.2754], ["O", 0.7331, 0.0323, 0.7823], ["O", 0.0789, 0.0072, 0.6472], ["O", 0.4914, 0.5411, 0.7141], ["O", 0.6505, 0.6895, 0.4336], ["O", 0.0325, 0.7458, 0.7848], ["O", 0.0501, 0.9819, 0.5492], ["O", 0.2139, 0.6974, 0.7367], ["O", 0.6956, 0.1183, 0.3477], ["O", 0.1619, 0.8574, 0.5971], ["O", 0.2665, 0.3612, 0.224], ["O", 0.3907, 0.4436, 0.8915], ["Si", 0.8029, 0.5455, 0.3683], ["Si", 0.5269, 0.613, 0.7781], ["O", 0.159, 0.2122, 0.3948], ["O", 0.5343, 0.8215, 0.5312], ["O", 0.8104, 0.5674, 0.4283], ["O", 0.9441, 0.4946, 0.7489], ["Si", 0.9247, 0.1977, 0.4732], ["O", 0.3872, 0.611, 0.7967], ["O", 0.6605, 0.7577, 0.7683], ["Al", 0.3761, 0.9801, 0.8375], ["O", 0.6923, 0.459, 0.726], ["O", 0.2308, 0.9921, 0.8353], ["O", 0.2686, 0.2644, 0.8035], ["O", 0.934, 0.934, 0.8121], ["O", 0.4947, 0.2688, 0.864], ["O", 0.3603, 0.3305, 0.4613], ["Si", 0.6555, 0.7192, 0.3743], ["O", 0.1046, 0.0016, 0.3525], ["O", 0.3856, 0.1018, 0.6156], ["O", 0.697, 0.222, 0.891], ["O", 0.893, 0.7654, 0.6055], ["Si", 0.4696, 0.8638, 0.4752], ["O", 0.8167, 0.9616, 0.6018], ["O", 0.7994, 0.4642, 0.2433], ["O", 0.8648, 0.5034, 0.5515], ["O", 0.2038, 0.8595, 0.3152], ["Al", 0.1537, 0.2069, 0.3309], ["O", 0.6651, 0.0851, 0.5749], ["O", 0.4098, 0.8795, 0.5979], ["Si", 0.7364, 0.629, 0.4609], ["O", 0.265, 0.1638, 0.2943], ["O", 0.8971, 0.9765, 0.7155], ["O", 0.4151, 0.2665, 0.7282], ["Si", 0.7776, 0.3962, 0.7558], ["O", 0.2175, 0.6345, 0.3456], ["O", 0.157, 0.0289, 0.7444], ["O", 0.4279, 0.6054, 0.6195], ["Si", 0.0541, 0.9149, 0.5992], ["O", 0.5366, 0.3994, 0.6484], ["Al", 0.4587, 0.616, 0.9023], ["O", 0.0984, 0.279, 0.4778], ["H", 0.6945, 0.0513, 0.2392], ["H", 0.0678, 0.4029, 0.2054], ["H", 0.2865, 0.3406, 0.1925], ["H", 0.5193, 0.1977, 0.1885], ["H", 0.7877, 0.2313, 0.8852], ["H", 0.5392, 0.0274, 0.9051], ["H", 0.707, 0.7482, 0.8817], ["H", 0.4232, 0.8632, 0.8991]]}, "structure_after_r2scan": {"lattice_angstrom": [[11.0, 0.0, 0.0], [-5.5, 9.526, 0.0], [0.0, 0.0, 27.807]], "sites_fractional": [["Mo", 0.1315, 0.6287, 0.0482], ["S", 0.8009, 0.2977, 0.9928], ["S", 0.7977, 0.2962, 0.1045], ["Mo", 0.2976, 0.9625, 0.0474], ["S", 0.9654, 0.629, 0.9918], ["S", 0.9651, 0.6296, 0.1044], ["Mo", 0.1314, 0.1288, 0.048], ["S", 0.8014, 0.7981, 0.9909], ["S", 0.7974, 0.7951, 0.1033], ["Mo", 0.2966, 0.4608, 0.0469], ["S", 0.9655, 0.1303, 0.9918], ["S", 0.9643, 0.1281, 0.1044], ["Mo", 0.4645, 0.7977, 0.0467], ["S", 0.1295, 0.4615, 0.9916], ["S", 0.1337, 0.4628, 0.1041], ["Mo", 0.4657, 0.2977, 0.0475], ["S", 0.1314, 0.9629, 0.9914], ["S", 0.1316, 0.9622, 0.104], ["Mo", 0.6334, 0.6302, 0.046], ["S", 0.2969, 0.2935, 0.9915], ["S", 0.2988, 0.2966, 0.1037], ["Mo", 0.7983, 0.9627, 0.0475], ["S", 0.4628, 0.6285, 0.9909], ["S", 0.4656, 0.6299, 0.1021], ["Mo", 0.6323, 0.1302, 0.0477], ["S", 0.295, 0.7951, 0.9917], ["S", 0.2992, 0.7967, 0.1038], ["Mo", 0.7984, 0.4634, 0.0481], ["S", 0.4654, 0.131, 0.9917], ["S", 0.4641, 0.129, 0.103], ["Mo", 0.9653, 0.7961, 0.0477], ["S", 0.633, 0.462, 0.9907], ["S", 0.6319, 0.4663, 0.1032], ["Mo", 0.9654, 0.2961, 0.0487], ["S", 0.633, 0.9649, 0.9911], ["S", 0.6309, 0.9623, 0.1035], ["Si", 0.5376, 0.4128, 0.7065], ["O", 0.1571, 0.2226, 0.7085], ["O", 0.877, 0.0682, 0.5135], ["Al", 0.807, 0.6254, 0.5542], ["O", 0.6732, 0.7475, 0.6624], ["Si", 0.2568, 0.208, 0.7506], ["O", 0.108, 0.5193, 0.5196], ["O", 0.986, 0.4225, 0.2017], ["Si", 0.0792, 0.6338, 0.7721], ["O", 0.3443, 0.6778, 0.8856], ["Si", 0.7622, 0.8026, 0.6141], ["O", 0.2608, 0.481, 0.4228], ["O", 0.6674, 0.6805, 0.5724], ["Al", 0.4468, 0.274, 0.6073], ["Si", 0.6306, 0.0811, 0.7648], ["O", 0.5524, 0.1133, 0.8125], ["O", 0.4115, 0.1005, 0.3535], ["O", 0.0704, 0.6194, 0.2688], ["O", 0.4937, 0.9719, 0.7351], ["Si", 0.626, 0.2625, 0.8463], ["O", 0.7128, 0.234, 0.7378], ["Si", 0.4528, 0.4222, 0.5061], ["O", 0.3297, 0.7278, 0.4652], ["Si", 0.525, 0.9597, 0.5567], ["O", 0.4992, 0.6638, 0.3585], ["Si", 0.1195, 0.6875, 0.3218], ["Si", 0.3606, 0.8253, 0.7162], ["Al", 0.3164, 0.5532, 0.356], ["Al", 0.0793, 0.9157, 0.8017], ["O", 0.743, 0.3852, 0.8132], ["Al", 0.495, 0.6594, 0.5618], ["Al", 0.2441, 0.5547, 0.4808], ["O", 0.5347, 0.486, 0.8018], ["O", 0.6168, 0.7435, 0.8855], ["Si", 0.0555, 0.051, 0.7013], ["O", 0.929, 0.3505, 0.2943], ["Al", 0.7129, 0.0182, 0.3925], ["Al", 0.3651, 0.3512, 0.2725], ["O", 0.97, 0.6258, 0.3523], ["O", 0.9366, 0.3002, 0.5774], ["O", 0.5427, 0.4199, 0.269], ["O", 0.2817, 0.3962, 0.3226], ["O", 0.3651, 0.8326, 0.812], ["Si", 0.9473, 0.4142, 0.5372], ["O", 0.8745, 0.3055, 0.4899], ["Si", 0.3064, 0.6735, 0.8291], ["O", 0.3956, 0.5371, 0.5156], ["O", 0.7804, 0.0614, 0.2544], ["O", 0.4415, 0.7461, 0.6957], ["Si", 0.2547, 0.0248, 0.3301], ["Al", 0.8459, 0.1709, 0.303], ["O", 0.8743, 0.1314, 0.4216], ["Al", 0.9438, 0.9411, 0.4996], ["Al", 0.9703, 0.0189, 0.3839], ["Al", 0.595, 0.2065, 0.3378], ["Al", 0.4086, 0.3597, 0.8428], ["O", 0.737, 0.6439, 0.3512], ["O", 0.2994, 0.8925, 0.6778], ["O", 0.9711, 0.1323, 0.3317], ["O", 0.4285, 0.3345, 0.554], ["O", 0.6256, 0.5092, 0.4991], ["O", 0.5812, 0.3048, 0.1911], ["O", 0.4621, 0.9854, 0.5072], ["O", 0.4383, 0.9587, 0.8974], ["O", 0.5835, 0.9306, 0.4345], ["Al", 0.81, 0.925, 0.773], ["Si", 0.634, 0.3548, 0.2469], ["O", 0.9712, 0.9546, 0.4406], ["O", 0.1382, 0.5842, 0.8181], ["Si", 0.3158, 0.9367, 0.6233], ["O", 0.8481, 0.7406, 0.5032], ["Si", 0.9454, 0.4619, 0.2538], ["O", 0.7018, 0.383, 0.3592], ["O", 0.7627, 0.8941, 0.3708], ["Al", 0.8371, 0.1163, 0.5726], ["Si", 0.2219, 0.3193, 0.4371], ["Si", 0.5035, 0.6596, 0.671], ["O", 0.6036, 0.2155, 0.2757], ["O", 0.7352, 0.0324, 0.7821], ["O", 0.08, 0.008, 0.6471], ["O", 0.4917, 0.5412, 0.714], ["O", 0.6534, 0.6917, 0.4337], ["O", 0.0343, 0.7465, 0.784], ["O", 0.0516, 0.9817, 0.5495], ["O", 0.2133, 0.6971, 0.7352], ["O", 0.6998, 0.1215, 0.3483], ["O", 0.1627, 0.8568, 0.598], ["O", 0.2716, 0.3609, 0.2246], ["O", 0.3851, 0.4416, 0.8909], ["Si", 0.8059, 0.547, 0.3683], ["Si", 0.5281, 0.6138, 0.779], ["O", 0.1587, 0.2127, 0.3952], ["O", 0.5355, 0.8223, 0.5311], ["O", 0.8141, 0.5699, 0.4283], ["O", 0.9438, 0.4946, 0.7484], ["Si", 0.9282, 0.1988, 0.4734], ["O", 0.3874, 0.6122, 0.7956], ["O", 0.6619, 0.7567, 0.7675], ["Al", 0.3781, 0.9807, 0.8375], ["O", 0.6918, 0.4587, 0.726], ["O", 0.2333, 0.9933, 0.834], ["O", 0.2658, 0.2648, 0.8029], ["O", 0.9367, 0.9348, 0.811], ["O", 0.4913, 0.2667, 0.8623], ["O", 0.3634, 0.3312, 0.4609], ["Si", 0.6581, 0.7207, 0.3743], ["O", 0.1083, 0.0049, 0.3528], ["O", 0.3864, 0.103, 0.6146], ["O", 0.6934, 0.2251, 0.892], ["O", 0.8938, 0.7659, 0.6055], ["Si", 0.4716, 0.8651, 0.4752], ["O", 0.8161, 0.9617, 0.6018], ["O", 0.8016, 0.4693, 0.2467], ["O", 0.8661, 0.5047, 0.5508], ["O", 0.2069, 0.8612, 0.3159], ["Al", 0.1558, 0.2066, 0.331], ["O", 0.6668, 0.086, 0.5743], ["O", 0.4113, 0.8809, 0.5979], ["Si", 0.74, 0.6317, 0.4607], ["O", 0.2693, 0.165, 0.2948], ["O", 0.896, 0.9748, 0.7149], ["O", 0.4137, 0.2666, 0.7277], ["Si", 0.7775, 0.3961, 0.7557], ["O", 0.2193, 0.6346, 0.3461], ["O", 0.1573, 0.0293, 0.7437], ["O", 0.4301, 0.6065, 0.6192], ["Si", 0.0552, 0.9146, 0.5995], ["O", 0.5371, 0.3999, 0.6485], ["Al", 0.4545, 0.6132, 0.9032], ["O", 0.1018, 0.2805, 0.4782], ["H", 0.7019, 0.0583, 0.2383], ["H", 0.0595, 0.3989, 0.2037], ["H", 0.2926, 0.3421, 0.1928], ["H", 0.5468, 0.2061, 0.1871], ["H", 0.7884, 0.243, 0.8903], ["H", 0.5328, 0.0252, 0.9086], ["H", 0.7064, 0.7488, 0.8861], ["H", 0.4196, 0.8602, 0.8999]]}, "definitions": "The barrier for holes is the channel's valence edge less the insulator's, and that for electrons is the insulator's conduction edge less the channel's. By our own rule, the glass's valence edge passes over one filled level for every 20 anions, which in oxides usually puts it 0.2 to 0.7 eV under the highest, and with nitrogen can put it further. Its conduction edge passes over up to as many empty levels that are spread over fewer than ten atoms.", "run_times": ["r²SCAN and HSE06 on the channel in our DFT code, 2 runs (3 to 12 atoms): 8 to 30 s each on 16 vCPUs (AMD EPYC, Intel Xeon).", "melt, quench and vibrations of the glass with PET-MAD, 6 runs (112 atoms): 2,626 to 3,510 s each on 4 vCPUs (AMD EPYC).", "r²SCAN relaxation of the glass in our DFT code, 6 runs (112 atoms): 91 to 248 s each on 16 vCPUs (AMD EPYC, Intel Xeon).", "levels of the glass in our DFT code, once with HSE06 and twice with dielectric-dependent PBE0, 6 runs (112 atoms): 170 to 353 s each on 16 vCPUs (AMD EPYC, Intel Xeon).", "melt and quench of the film with PET-MAD, 16 runs (138 atoms): 815 to 1,371 s each on 4 vCPUs (Intel Xeon).", "relaxation of the sheet on the film with PET-MAD and D3, 16 runs (174 atoms): 247 to 867 s each on 4 vCPUs (AMD EPYC, Intel Xeon).", "r²SCAN+rVV10 relaxation of the stack in our DFT code, 16 runs (174 atoms): 50 to 108 s each on 16 vCPUs (AMD EPYC, Intel Xeon)."]}